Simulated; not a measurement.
{"material": "Sn on AlGaAs₂(110)", "family": "semiconductors under one contact", "design": {"semiconductor": "AlGaAs2", "face": "(110)", "contact": "Sn"}, "name": "Sn on AlGaAs₂(110)", "semiconductor": "AlGaAs2", "semiconductor_face": "(110)", "contact": "Sn", "contact_structure": "white tin", "contact_space_group": "I4_1/amd", "spin": "none, so any magnetic order is left out", "terminating_element": null, "segregated_element": null, "method": "Periodic cells of alternating semiconductor and contact, each with two interfaces and its own orientation of the contact, which takes the strain. The learned potential PET-MAD chose each cell's endings and arrangement. Our DFT code then relaxed all but the semiconductor's middle in r²SCAN (PAW, 480 eV). A barrier joins r²SCAN's Fermi level to the bulk's HSE06 band edges through the electrostatic potential in that middle, with spin–orbit coupling in the valence edge. It and the interface energy are means of the cell's two interfaces. The interface energy is against the bulk semiconductor and the strained contact, whose strain energy is the learned potential's, at the chemical potentials given, which are in the middle of any range that is left free, and against the pure element for any added atoms. That with no reservoir has each cell at the potentials that favour it least, of those that the two crystals allow with the difference between the two mixed elements held as given. A relaxation has settled once its forces are under 0.12 eV/Å and the next step promises under 0.03 eV, or once they are under 0.35 eV/Å and two steps have gained under 0.03 eV.", "check_against_measurements": {"summary": "The calculated electron barriers were compared with 84 published values, for cleanly laid metals and a few silicides on 16 semiconductors, and their difference between two semiconductors under one contact was 0.42 eV off (root mean square), or 0.38 eV without two partly finished cases. Diamond, SiC, GaN and ZnO were then set aside, as their barriers had been 0.6 to 1.2 eV off in separate checks of changing the contact, and on the other eleven it was 0.30 eV off, against 0.58 eV for predicting none, with barriers that were 0.16 eV too low on average, and nearly 0.4 eV on ZnS, ZnTe and CdTe. The difference between two contacts on one III–V crystal was worse than predicting none, and so was that between two nitrides or other such compounds on Si or Ge. On Ge, counting a later comparison, six of the seven contacts that were calculated under 0.35 eV measure 0.49 to 0.60. The ordered alloys, InAs, GaSb, AlSb, AlP, BP, BAs, BeTe, CdSe, the polar faces of CdS, compound contacts on any of these but Si and Ge, hole barriers, interface energies and the effect of changing the face are unchecked.", "properties": {"electron barrier": {"bar": "missed, with an error in a change of 0.42 eV, against a bar of 0.40 and 1.50 for predicting no change, once two partly finished cases are counted", "least_change_taken_as_resolved": "0.45 eV"}}, "failed": {"a barrier's change between two contacts on one III–V crystal": "an error in a change of 0.22 eV, against a bar of 0.40 and 0.17 for predicting no change", "a barrier's change between two nitrides or other such compounds on Si or Ge": "an error in a change of 0.36 eV, against a bar of 0.40 and 0.26 for predicting no change"}}, "notes": ["arsenic's chemical potential is against its layers as r²SCAN relaxed them, which lie much further apart than in grey arsenic", "every interface is clean and at 0 K; the search lets the outer 3 to 4 Å of each crystal mix, which for a reactive metal can take up most or all of the contact, as that may be only 11 Å thick", "the search is short and can miss the lowest arrangement, and the barriers have no image lowering or band bending", "the k-mesh is shifted to leave out the zone's centre, so states at a band's very edge aren't sampled; a negative barrier means that the Fermi level lies in the band, and its size is rough", "VASP supplied the band edges' small steps from the k-mesh to the true extrema, and the spin–orbit shift", "the two mixed elements' chemical potentials differ as the energies of formation of AlAs and GaAs do, or as nearly as the contact allows", "AlGaAs₂ is an ordered crystal, which stands for the alloy with equal parts", "a parent compound's calculated gap is 0.2 to 0.4 eV too narrow, so this crystal's is probably narrower than the real alloy's"], "caution": "Some of these results are doubtful; see the notes after them.", "electron_barrier_eV": 0.96, "hole_barrier_eV": 0.78, "hse06_band_gap_eV": 1.74, "interface_energy_J_per_m2": 0.59, "interface_energy_with_no_reservoir_J_per_m2": 0.62, "values_are": "means over the cells", "cells_without_a_result": 0, "barrier_standard_error_eV": 0.07, "barrier_standard_error_is": "from the 0.14 eV by which such a contact's cells usually scatter", "chemical_potentials_against_the_elements_eV": {"Al": -0.79, "Ga": -0.45, "As": -0.45, "Sn": 0.0}, "cells": [{"contact_face": "(100)", "contact_strains_percent": [2.8, -1.7], "area_angstrom2": 113.8, "formula": "Al35As76Ga39Sn61", "electron_barrier_eV": 0.99, "hole_barrier_eV": 0.75, "interface_energy_J_per_m2": 0.53, "k_mesh": [4, 2, 1], "largest_force_eV_per_angstrom": 0.078, "relaxation_settled": true, "thickest_mixed_layer_angstrom": 0.0, "contact_atoms": 61, "contact_atoms_over_3.6_angstrom_from_the_semiconductors": 41, "structure_from_the_learned_potential": {"lattice_angstrom": [[-8.029, 5.667, 0.0], [-4.015, -11.333, 0.0], [3.899, -5.925, 46.18]], "species": ["Sn", "Sn", "Sn", "Sn", "Sn", "Sn", "Sn", "Sn", "Sn", "Sn", "Sn", "Sn", "Sn", "Sn", "Sn", "Sn", "Sn", "Sn", "Sn", "Sn", "Sn", "Sn", "Sn", "Sn", "Sn", "As", "As", "As", "As", "Ga", "Ga", "Ga", "Ga", "As", "As", "Ga", "Al", "Al", "Al", "As", "Al", "As", "As", "Al", "As", "As", "As", "As", "As", "As", "As", "Ga", "Ga", "Ga", "Ga", "Ga", "Al", "Al", "Al", "Al", "Al", "As", "As", "As", "As", "As", "Ga", "As", "Ga", "As", "Ga", "As", "Ga", "As", "Ga", "As", "Al", "Al", "Al", "Al", "Al", "As", "As", "As", "As", "As", "Ga", "As", "Ga", "As", "Ga", "As", "Ga", "As", "Ga", "As", "Al", "Al", "Al", "Al", "Al", "As", "As", "As", "As", "As", "Ga", "As", "Ga", "As", "Ga", "As", "Ga", "As", "Ga", "As", "Al", "Al", "Al", "Al", "Al", "As", "As", "As", "As", "As", "Ga", "As", "Ga", "As", "Ga", "As", "Ga", "As", "Ga", "As", "As", "As", "As", "As", "As", "Al", "Al", "Al", "Al", "Al", "Ga", "Ga", "Ga", "Ga", "Ga", "As", "As", "As", "As", "As", "As", "As", "Al", "As", "As", "As", "Al", "Al", "Al", "Al", "Ga", "Ga", "As", "As", "As", "Ga", "As", "Ga", "As", "Sn", "Sn", "Sn", "Sn", "Sn", "Sn", "Sn", "Sn", "Sn", "Sn", "Sn", "Sn", "Sn", "Sn", "Sn", "Sn", "Sn", "Sn", "Sn", "Sn", "Sn", "Sn", "Sn", "Sn", "Sn", "Sn", "Sn", "Sn", "Sn", "Sn", "Sn", "Sn", "Sn", "Sn", "Sn", "Sn"], "cartesian_positions_angstrom": [[-1.038, -2.248, -19.931], [-4.908, -7.732, -20.75], [-3.091, 0.248, -21.099], [-10.111, -1.31, -20.524], [-4.384, 3.035, -20.827], [-8.092, -3.388, -20.379], [-6.886, 1.374, -20.816], [-5.836, -1.553, -20.594], [-3.687, -3.487, -20.392], [-4.104, -10.668, -21.144], [-8.047, -6.122, -18.834], [-9.008, 0.53, -18.536], [-5.131, -5.421, -18.636], [-10.816, -5.218, -18.476], [-5.757, 0.343, -18.122], [-2.394, 0.277, -18.126], [-10.007, -3.108, -16.656], [-5.961, -3.364, -16.619], [-2.012, -3.311, -16.489], [-7.855, -1.253, -16.437], [-8.138, 4.496, -16.424], [-6.042, 2.604, -16.292], [-4.002, -6.87, -16.409], [-6.059, -8.77, -16.321], [-4.023, -1.307, -16.275], [-8.042, -7.053, -16.187], [-10.021, -4.226, -14.163], [-6.012, -4.287, -14.094], [-1.975, -4.308, -14.016], [-8.034, -5.686, -14.082], [-7.999, -0.056, -14.047], [-8.022, 5.69, -14.064], [-4.005, -5.698, -14.038], [-6.012, 1.392, -13.944], [-2.017, 1.411, -13.948], [-4.001, -0.024, -13.966], [-10.025, -2.844, -12.099], [-6.024, -2.855, -12.072], [-1.978, -2.828, -12.05], [-8.019, -1.452, -12.046], [-6.025, 2.862, -11.994], [-8.021, 4.268, -12.059], [-4.0, -7.106, -12.044], [-6.028, -8.461, -11.996], [-8.039, -7.072, -12.052], [-4.011, -1.464, -12.009], [-10.036, -4.237, -10.071], [-1.991, -4.249, -10.05], [-6.009, -4.257, -10.059], [-6.02, 1.413, -10.025], [-2.014, 1.421, -10.027], [-8.024, -0.014, -10.029], [-3.997, -5.673, -10.033], [-8.03, -5.653, -10.032], [-8.028, 5.677, -10.033], [-4.014, -0.01, -10.012], [-6.02, -2.845, -8.036], [-10.037, -2.839, -8.037], [-2.001, -2.839, -8.03], [-6.023, 2.834, -8.02], [-6.024, -8.496, -8.02], [-8.026, -1.435, -8.03], [-8.031, -7.088, -8.036], [-8.028, 4.245, -8.036], [-4.012, -7.094, -8.031], [-4.013, -1.436, -8.022], [-8.029, -5.667, -6.022], [-6.022, 1.422, -6.022], [-8.029, 0.0, -6.022], [-10.037, -4.245, -6.022], [-4.015, -5.667, -6.022], [-6.022, -9.911, -6.022], [-4.015, 0.0, -6.022], [-6.022, -4.245, -6.022], [0.0, 0.0, -6.022], [-2.007, -4.245, -6.022], [-6.022, 2.833, -4.015], [-10.037, -2.833, -4.015], [-6.022, -8.5, -4.015], [-6.022, -2.833, -4.015], [-2.007, -2.833, -4.015], [-8.029, -7.089, -4.015], [-8.029, -1.422, -4.015], [-4.015, -7.089, -4.015], [-4.015, -1.422, -4.015], [-8.029, 4.245, -4.015], [-8.029, -5.667, -2.007], [-6.022, 1.422, -2.007], [-8.029, 0.0, -2.007], [-10.037, -4.245, -2.007], [-4.015, -5.667, -2.007], [-6.022, -9.911, -2.007], [-4.015, 0.0, -2.007], [-6.022, -4.245, -2.007], [0.0, 0.0, -2.007], [-2.007, -4.245, -2.007], [-6.022, 2.833, 0.0], [-10.037, -2.833, 0.0], [-6.022, -8.5, 0.0], [-6.022, -2.833, 0.0], [-2.007, -2.833, 0.0], [-8.029, -7.089, 0.0], [-8.029, -1.422, 0.0], [-4.015, -7.089, 0.0], [-4.015, -1.422, 0.0], [-8.029, 4.245, 0.0], [-8.029, -5.667, 2.007], [-6.022, 1.422, 2.007], [-8.029, 0.0, 2.007], [-10.037, -4.245, 2.007], [-4.015, -5.667, 2.007], [-6.022, -9.911, 2.007], [-4.015, 0.0, 2.007], [-6.022, -4.245, 2.007], [0.0, 0.0, 2.007], [-2.007, -4.245, 2.007], [-6.022, 2.833, 4.015], [-10.037, -2.833, 4.015], [-6.022, -8.5, 4.015], [-6.022, -2.833, 4.015], [-2.007, -2.833, 4.015], [-8.029, -7.089, 4.015], [-8.029, -1.422, 4.015], [-4.015, -7.089, 4.015], [-4.015, -1.422, 4.015], [-8.029, 4.245, 4.015], [-8.029, -5.667, 6.022], [-6.022, 1.422, 6.022], [-8.029, 0.0, 6.022], [-10.037, -4.245, 6.022], [-4.015, -5.667, 6.022], [-6.022, -9.911, 6.022], [-4.015, 0.0, 6.022], [-6.022, -4.245, 6.022], [0.0, 0.0, 6.022], [-2.007, -4.245, 6.022], [-8.032, -1.425, 8.033], [-8.034, -7.092, 8.03], [-8.031, 4.239, 8.033], [-4.016, -1.428, 8.036], [-4.023, -7.095, 8.023], [-10.04, -2.832, 8.023], [-6.027, -2.835, 8.033], [-6.025, 2.826, 8.035], [-6.031, -8.503, 8.024], [-2.008, -2.837, 8.03], [-8.033, -0.004, 10.041], [-8.033, -5.67, 10.035], [-8.035, 5.671, 10.032], [-4.021, -5.653, 10.009], [-4.023, -0.015, 10.049], [-10.041, -4.249, 10.031], [-6.029, -4.24, 10.056], [-6.023, 1.414, 10.054], [-2.016, 1.414, 10.032], [-2.01, -4.246, 10.046], [-8.036, -1.45, 12.05], [-8.041, 4.245, 12.04], [-10.068, -2.809, 12.01], [-8.042, -7.1, 12.046], [-4.021, -1.425, 12.081], [-4.022, -7.07, 12.011], [-6.017, -8.472, 12.003], [-6.022, -2.836, 12.079], [-6.048, 2.834, 12.055], [-2.0, -2.829, 12.052], [-8.028, -0.028, 14.035], [-8.058, -5.652, 14.018], [-10.06, -4.255, 13.982], [-6.01, -4.272, 14.084], [-2.025, 1.434, 13.996], [-4.006, -5.678, 14.02], [-6.062, 1.432, 14.084], [-4.037, 0.032, 14.062], [-1.988, -4.266, 14.05], [-8.052, 5.358, 14.499], [-3.729, -1.189, 16.423], [-8.484, -6.84, 16.362], [-7.83, -1.347, 16.395], [-5.752, -3.264, 16.574], [-6.3, -8.615, 16.298], [-4.037, -6.949, 16.325], [-6.608, 2.547, 16.512], [-10.008, -3.18, 16.401], [-1.594, -3.19, 16.492], [-7.125, 6.079, 18.141], [-5.636, 0.374, 18.296], [-2.071, 0.555, 18.186], [-7.069, -5.239, 18.339], [-2.911, -5.188, 18.275], [-8.409, -0.634, 19.218], [-8.541, -3.512, 20.202], [-8.06, 2.42, 19.731], [-9.815, -7.028, 20.109], [-4.396, -3.476, 20.157], [-3.451, -9.068, 20.519], [-2.278, -1.411, 20.422], [-5.216, -6.713, 20.097], [-3.478, 2.57, 19.933], [-7.078, 1.952, 22.56], [-7.909, -4.541, 22.965], [-4.873, 0.103, 21.274], [-5.459, -6.164, 23.028], [-2.222, -1.304, 23.433], [-2.506, -7.108, 22.722], [-7.108, -8.956, 22.886], [-4.982, -3.09, 23.221], [-4.365, -10.335, 23.058], [-2.094, -4.217, 22.107], [-10.074, -6.544, 23.028], [-7.424, -1.39, 22.277]]}, "structure_relaxed_in_r2scan": {"lattice_angstrom": [[-8.029, 5.667, 0.0], [-4.015, -11.333, 0.0], [3.808, -5.797, 46.229]], "species": ["Sn", "Sn", "Sn", "Sn", "Sn", "Sn", "Sn", "Sn", "Sn", "Sn", "Sn", "Sn", "Sn", "Sn", "Sn", "Sn", "Sn", "Sn", "Sn", "Sn", "Sn", "Sn", "Sn", "Sn", "Sn", "As", "As", "As", "As", "Ga", "Ga", "Ga", "Ga", "As", "As", "Ga", "Al", "Al", "Al", "As", "Al", "As", "As", "Al", "As", "As", "As", "As", "As", "As", "As", "Ga", "Ga", "Ga", "Ga", "Ga", "Al", "Al", "Al", "Al", "Al", "As", "As", "As", "As", "As", "Ga", "As", "Ga", "As", "Ga", "As", "Ga", "As", "Ga", "As", "Al", "Al", "Al", "Al", "Al", "As", "As", "As", "As", "As", "Ga", "As", "Ga", "As", "Ga", "As", "Ga", "As", "Ga", "As", "Al", "Al", "Al", "Al", "Al", "As", "As", "As", "As", "As", "Ga", "As", "Ga", "As", "Ga", "As", "Ga", "As", "Ga", "As", "Al", "Al", "Al", "Al", "Al", "As", "As", "As", "As", "As", "Ga", "As", "Ga", "As", "Ga", "As", "Ga", "As", "Ga", "As", "As", "As", "As", "As", "As", "Al", "Al", "Al", "Al", "Al", "Ga", "Ga", "Ga", "Ga", "Ga", "As", "As", "As", "As", "As", "As", "As", "Al", "As", "As", "As", "Al", "Al", "Al", "Al", "Ga", "Ga", "As", "As", "As", "Ga", "As", "Ga", "As", "Sn", "Sn", "Sn", "Sn", "Sn", "Sn", "Sn", "Sn", "Sn", "Sn", "Sn", "Sn", "Sn", "Sn", "Sn", "Sn", "Sn", "Sn", "Sn", "Sn", "Sn", "Sn", "Sn", "Sn", "Sn", "Sn", "Sn", "Sn", "Sn", "Sn", "Sn", "Sn", "Sn", "Sn", "Sn", "Sn"], "cartesian_positions_angstrom": [[-0.993, -2.283, -19.956], [-4.981, -7.746, -20.584], [-3.057, 0.189, -21.111], [-10.125, -1.444, -20.54], [-4.342, 2.93, -20.768], [-8.031, -3.48, -20.435], [-6.86, 1.236, -20.696], [-5.82, -1.609, -20.8], [-3.648, -3.525, -20.39], [-4.077, -10.627, -21.173], [-8.038, -6.166, -18.822], [-9.11, 0.528, -18.562], [-5.122, -5.376, -18.592], [-10.805, -5.233, -18.489], [-5.763, 0.409, -18.032], [-2.323, 0.31, -18.108], [-10.044, -3.101, -16.658], [-5.979, -3.298, -16.629], [-1.982, -3.313, -16.469], [-7.901, -1.229, -16.467], [-8.134, 4.513, -16.448], [-6.042, 2.619, -16.23], [-4.024, -6.858, -16.399], [-6.087, -8.74, -16.308], [-4.001, -1.286, -16.325], [-8.06, -7.01, -16.172], [-10.04, -4.201, -14.148], [-6.021, -4.259, -14.097], [-1.981, -4.304, -13.989], [-8.047, -5.649, -14.069], [-8.014, -0.06, -14.05], [-8.037, 5.701, -14.076], [-4.022, -5.688, -14.045], [-6.022, 1.386, -13.902], [-2.035, 1.419, -13.94], [-4.008, -0.032, -13.99], [-10.035, -2.828, -12.093], [-6.024, -2.845, -12.076], [-1.979, -2.815, -12.045], [-8.022, -1.444, -12.034], [-6.029, 2.874, -11.983], [-8.024, 4.282, -12.056], [-4.01, -7.09, -12.035], [-6.035, -8.453, -12.002], [-8.043, -7.057, -12.047], [-4.013, -1.454, -12.01], [-10.04, -4.232, -10.065], [-1.994, -4.244, -10.043], [-6.014, -4.251, -10.056], [-6.021, 1.418, -10.013], [-2.018, 1.426, -10.025], [-8.025, -0.006, -10.035], [-4.001, -5.666, -10.037], [-8.033, -5.647, -10.036], [-8.031, 5.684, -10.04], [-4.016, -0.006, -10.022], [-6.019, -2.839, -8.039], [-10.036, -2.833, -8.039], [-1.999, -2.834, -8.031], [-6.022, 2.84, -8.02], [-6.023, -8.494, -8.023], [-8.026, -1.426, -8.028], [-8.031, -7.08, -8.034], [-8.028, 4.255, -8.034], [-4.012, -7.085, -8.028], [-4.011, -1.427, -8.021], [-8.029, -5.667, -6.022], [-6.022, 1.422, -6.022], [-8.029, 0.0, -6.022], [-10.037, -4.245, -6.022], [-4.015, -5.667, -6.022], [-6.022, -9.911, -6.022], [-4.015, 0.0, -6.022], [-6.022, -4.245, -6.022], [0.0, 0.0, -6.022], [-2.007, -4.245, -6.022], [-6.022, 2.833, -4.015], [-10.037, -2.833, -4.015], [-6.022, -8.5, -4.015], [-6.022, -2.833, -4.015], [-2.007, -2.833, -4.015], [-8.029, -7.089, -4.015], [-8.029, -1.422, -4.015], [-4.015, -7.089, -4.015], [-4.015, -1.422, -4.015], [-8.029, 4.245, -4.015], [-8.029, -5.667, -2.007], [-6.022, 1.422, -2.007], [-8.029, 0.0, -2.007], [-10.037, -4.245, -2.007], [-4.015, -5.667, -2.007], [-6.022, -9.911, -2.007], [-4.015, 0.0, -2.007], [-6.022, -4.245, -2.007], [0.0, 0.0, -2.007], [-2.007, -4.245, -2.007], [-6.022, 2.833, 0.0], [-10.037, -2.833, 0.0], [-6.022, -8.5, 0.0], [-6.022, -2.833, 0.0], [-2.007, -2.833, 0.0], [-8.029, -7.089, 0.0], [-8.029, -1.422, 0.0], [-4.015, -7.089, 0.0], [-4.015, -1.422, 0.0], [-8.029, 4.245, 0.0], [-8.029, -5.667, 2.007], [-6.022, 1.422, 2.007], [-8.029, 0.0, 2.007], [-10.037, -4.245, 2.007], [-4.015, -5.667, 2.007], [-6.022, -9.911, 2.007], [-4.015, 0.0, 2.007], [-6.022, -4.245, 2.007], [0.0, 0.0, 2.007], [-2.007, -4.245, 2.007], [-6.022, 2.833, 4.015], [-10.037, -2.833, 4.015], [-6.022, -8.5, 4.015], [-6.022, -2.833, 4.015], [-2.007, -2.833, 4.015], [-8.029, -7.089, 4.015], [-8.029, -1.422, 4.015], [-4.015, -7.089, 4.015], [-4.015, -1.422, 4.015], [-8.029, 4.245, 4.015], [-8.029, -5.667, 6.022], [-6.022, 1.422, 6.022], [-8.029, 0.0, 6.022], [-10.037, -4.245, 6.022], [-4.015, -5.667, 6.022], [-6.022, -9.911, 6.022], [-4.015, 0.0, 6.022], [-6.022, -4.245, 6.022], [0.0, 0.0, 6.022], [-2.007, -4.245, 6.022], [-8.031, -1.416, 8.028], [-8.031, -7.085, 8.026], [-8.028, 4.245, 8.026], [-4.015, -1.422, 8.034], [-4.019, -7.088, 8.018], [-10.037, -2.828, 8.025], [-6.025, -2.83, 8.035], [-6.021, 2.831, 8.035], [-6.028, -8.498, 8.024], [-2.005, -2.831, 8.032], [-8.032, 0.003, 10.039], [-8.029, -5.66, 10.031], [-8.03, 5.679, 10.025], [-4.019, -5.647, 10.004], [-4.018, -0.014, 10.055], [-10.039, -4.245, 10.026], [-6.025, -4.234, 10.05], [-6.019, 1.412, 10.044], [-2.015, 1.415, 10.022], [-2.011, -4.242, 10.041], [-8.034, -1.445, 12.029], [-8.034, 4.249, 12.014], [-10.066, -2.802, 12.008], [-8.037, -7.087, 12.025], [-4.014, -1.422, 12.08], [-4.016, -7.056, 11.997], [-6.014, -8.458, 11.99], [-6.02, -2.83, 12.078], [-6.038, 2.843, 12.039], [-1.996, -2.824, 12.051], [-8.027, -0.042, 14.03], [-8.057, -5.659, 14.023], [-10.054, -4.24, 13.977], [-6.014, -4.267, 14.071], [-2.017, 1.446, 13.963], [-4.003, -5.667, 14.014], [-6.052, 1.413, 14.042], [-4.013, 0.022, 14.089], [-1.979, -4.256, 14.048], [-8.046, 5.361, 14.475], [-3.709, -1.17, 16.474], [-8.543, -6.873, 16.349], [-7.806, -1.308, 16.415], [-5.752, -3.29, 16.59], [-6.302, -8.59, 16.25], [-4.022, -6.945, 16.305], [-6.601, 2.458, 16.476], [-9.975, -3.168, 16.4], [-1.595, -3.2, 16.507], [-7.109, 6.164, 18.184], [-5.648, 0.332, 18.33], [-2.029, 0.603, 18.134], [-7.158, -5.296, 18.337], [-2.936, -5.209, 18.285], [-8.421, -0.678, 19.277], [-8.548, -3.552, 20.253], [-8.03, 2.422, 19.714], [-9.783, -6.985, 20.114], [-4.464, -3.43, 20.113], [-3.467, -9.06, 20.583], [-2.228, -1.37, 20.47], [-5.214, -6.655, 20.103], [-3.441, 2.57, 19.861], [-7.101, 1.888, 22.534], [-7.893, -4.523, 22.991], [-4.834, 0.091, 21.298], [-5.443, -6.16, 23.057], [-2.285, -1.368, 23.541], [-2.536, -7.031, 22.583], [-7.073, -8.96, 22.834], [-4.985, -3.076, 23.309], [-4.366, -10.448, 23.059], [-2.141, -4.145, 22.07], [-10.056, -6.63, 23.082], [-7.387, -1.314, 22.349]]}}, {"contact_face": "(100)", "contact_strains_percent": [0.8, -3.7], "area_angstrom2": 91.0, "formula": "Al28As61Ga32Sn45", "electron_barrier_eV": 0.92, "hole_barrier_eV": 0.82, "interface_energy_J_per_m2": 0.6, "k_mesh": [6, 2, 1], "largest_force_eV_per_angstrom": 0.095, "relaxation_settled": true, "thickest_mixed_layer_angstrom": 0.1, "contact_atoms": 45, "contact_atoms_over_3.6_angstrom_from_the_semiconductors": 29, "structure_from_the_learned_potential": {"lattice_angstrom": [[0.0, 5.667, 0.0], [-16.059, 0.0, 0.0], [-3.963, 2.809, 44.737]], "species": ["Sn", "Sn", "Sn", "Sn", "Sn", "Sn", "Sn", "As", "As", "Ga", "Ga", "As", "Ga", "As", "As", "Ga", "Al", "Al", "As", "Al", "Al", "As", "As", "As", "As", "As", "As", "As", "Ga", "Ga", "Ga", "Ga", "Al", "Al", "Al", "Al", "As", "As", "As", "As", "Ga", "As", "Ga", "As", "Ga", "As", "Ga", "As", "Al", "Al", "Al", "Al", "As", "As", "As", "As", "Ga", "As", "Ga", "As", "Ga", "As", "Ga", "As", "Al", "Al", "Al", "Al", "As", "As", "As", "As", "Ga", "As", "Ga", "As", "Ga", "As", "Ga", "As", "Al", "Al", "Al", "Al", "As", "As", "As", "As", "Ga", "As", "Ga", "As", "Ga", "As", "Ga", "As", "As", "As", "As", "As", "Al", "Al", "Al", "Al", "Ga", "Ga", "Ga", "As", "Ga", "As", "As", "As", "As", "Al", "As", "Al", "As", "Al", "As", "Al", "Ga", "As", "Ga", "As", "Ga", "As", "Ga", "As", "Sn", "Sn", "Sn", "Sn", "Sn", "Sn", "Sn", "Sn", "Sn", "Sn", "Sn", "Sn", "Sn", "Sn", "Sn", "Sn", "Sn", "Sn", "Sn", "Sn", "Sn", "Sn", "Sn", "Sn", "Sn", "Sn", "Sn", "Sn", "Sn", "Sn", "Sn", "Sn", "Sn", "Sn", "Sn", "Sn", "Sn", "Sn"], "cartesian_positions_angstrom": [[-2.419, 2.492, -16.614], [-0.164, 4.401, -16.669], [-4.438, 4.676, -16.361], [-13.912, 2.689, -16.471], [-5.814, 2.044, -16.435], [-9.755, 2.664, -16.248], [-7.548, 4.486, -16.198], [-11.83, 4.336, -16.248], [-2.059, 1.432, -14.129], [-0.051, 5.663, -14.266], [-12.003, 5.596, -14.119], [-14.017, 1.346, -14.161], [-4.053, 5.701, -13.904], [-10.004, 1.352, -13.979], [-6.01, 1.478, -13.836], [-7.95, 5.695, -13.886], [-1.977, 2.829, -12.099], [-14.06, 2.808, -12.143], [-16.046, 4.256, -12.191], [-6.011, 2.907, -11.901], [-10.045, 2.83, -12.009], [-12.053, 4.218, -12.085], [-3.977, 4.232, -11.98], [-8.046, 4.235, -11.952], [-1.969, 1.431, -10.074], [-14.06, 1.425, -10.102], [-6.01, 1.402, -9.984], [-10.058, 1.414, -10.02], [-16.046, 5.639, -10.106], [-12.066, 5.656, -10.057], [-3.974, 5.685, -9.997], [-8.043, 5.682, -9.971], [-1.983, 2.827, -8.039], [-14.06, 2.815, -8.052], [-6.013, 2.841, -8.005], [-10.056, 2.837, -8.017], [-16.047, 4.249, -8.063], [-12.062, 4.242, -8.043], [-3.996, 4.236, -8.021], [-8.035, 4.23, -8.007], [-12.044, 0.0, -6.022], [-14.051, 1.422, -6.022], [-8.029, 0.0, -6.022], [-10.037, 1.422, -6.022], [-4.015, 0.0, -6.022], [-6.022, 1.422, -6.022], [0.0, 0.0, -6.022], [-2.007, 1.422, -6.022], [-14.051, 2.833, -4.015], [-10.037, 2.833, -4.015], [-6.022, 2.833, -4.015], [-2.007, 2.833, -4.015], [-12.044, 4.245, -4.015], [-8.029, 4.245, -4.015], [-4.015, 4.245, -4.015], [0.0, 4.245, -4.015], [-12.044, 0.0, -2.007], [-14.051, 1.422, -2.007], [-8.029, 0.0, -2.007], [-10.037, 1.422, -2.007], [-4.015, 0.0, -2.007], [-6.022, 1.422, -2.007], [0.0, 0.0, -2.007], [-2.007, 1.422, -2.007], [-14.051, 2.833, 0.0], [-10.037, 2.833, 0.0], [-6.022, 2.833, 0.0], [-2.007, 2.833, 0.0], [-12.044, 4.245, 0.0], [-8.029, 4.245, 0.0], [-4.015, 4.245, 0.0], [0.0, 4.245, 0.0], [-12.044, 0.0, 2.007], [-14.051, 1.422, 2.007], [-8.029, 0.0, 2.007], [-10.037, 1.422, 2.007], [-4.015, 0.0, 2.007], [-6.022, 1.422, 2.007], [0.0, 0.0, 2.007], [-2.007, 1.422, 2.007], [-14.051, 2.833, 4.015], [-10.037, 2.833, 4.015], [-6.022, 2.833, 4.015], [-2.007, 2.833, 4.015], [-12.044, 4.245, 4.015], [-8.029, 4.245, 4.015], [-4.015, 4.245, 4.015], [0.0, 4.245, 4.015], [-12.044, 0.0, 6.022], [-14.051, 1.422, 6.022], [-8.029, 0.0, 6.022], [-10.037, 1.422, 6.022], [-4.015, 0.0, 6.022], [-6.022, 1.422, 6.022], [0.0, 0.0, 6.022], [-2.007, 1.422, 6.022], [-4.02, 4.226, 7.995], [-16.036, 4.238, 8.028], [-8.059, 4.24, 8.035], [-12.044, 4.254, 8.072], [-1.992, 2.844, 8.002], [-6.048, 2.842, 8.009], [-14.032, 2.82, 8.049], [-10.059, 2.815, 8.054], [-4.024, 5.698, 9.942], [-16.019, 5.667, 10.023], [-8.073, 5.656, 10.042], [-1.984, 1.402, 9.976], [-12.047, 5.638, 10.127], [-6.057, 1.406, 9.994], [-14.029, 1.432, 10.099], [-10.062, 1.432, 10.11], [-4.026, 4.207, 11.879], [-1.99, 2.89, 11.903], [-16.035, 4.243, 12.039], [-6.047, 2.86, 11.951], [-8.057, 4.237, 12.068], [-14.05, 2.81, 12.148], [-12.06, 4.244, 12.209], [-10.062, 2.816, 12.161], [-3.987, 5.666, 13.778], [-2.045, 1.45, 13.834], [-0.089, 5.685, 14.012], [-5.958, 1.408, 13.899], [-7.959, 5.683, 14.051], [-14.118, 1.385, 14.19], [-12.075, 5.63, 14.297], [-10.019, 1.351, 14.176], [-3.715, 4.766, 16.269], [-0.608, 4.494, 16.366], [-2.38, 2.086, 16.394], [-5.527, 2.395, 16.327], [-7.62, 4.354, 16.311], [-14.478, 2.604, 16.585], [-12.165, 4.337, 16.69], [-9.87, 2.621, 16.533], [-0.921, 4.781, 19.28], [-4.233, 4.758, 19.189], [-7.514, 4.818, 19.161], [-10.728, 4.859, 19.366], [-13.826, 4.702, 19.636], [-15.001, 1.814, 19.408], [-2.169, 1.901, 19.403], [-5.518, 1.852, 19.242], [-8.784, 1.904, 19.238], [-11.904, 1.973, 19.828], [-2.676, 1.906, 22.338], [-5.874, 1.925, 22.213], [-9.1, 1.933, 22.312], [-12.349, 1.9, 22.718], [-15.519, 1.902, 22.503], [-0.695, 4.739, 22.411], [-3.878, 4.737, 22.188], [-7.109, 4.758, 22.233], [-10.315, 4.76, 22.449], [-13.553, 4.745, 22.641], [-4.257, 4.756, 25.073], [-7.415, 4.763, 25.256], [-10.695, 4.8, 25.397], [-13.967, 4.652, 25.686], [-1.142, 4.653, 25.545], [-2.37, 1.896, 25.339], [-5.506, 1.964, 25.258], [-8.626, 1.977, 25.45], [-11.89, 2.027, 25.683], [-15.23, 1.902, 25.678]]}, "structure_relaxed_in_r2scan": {"lattice_angstrom": [[0.0, 5.667, 0.0], [-16.059, 0.0, 0.0], [-3.962, 2.796, 44.684]], "species": ["Sn", "Sn", "Sn", "Sn", "Sn", "Sn", "Sn", "As", "As", "Ga", "Ga", "As", "Ga", "As", "As", "Ga", "Al", "Al", "As", "Al", "Al", "As", "As", "As", "As", "As", "As", "As", "Ga", "Ga", "Ga", "Ga", "Al", "Al", "Al", "Al", "As", "As", "As", "As", "Ga", "As", "Ga", "As", "Ga", "As", "Ga", "As", "Al", "Al", "Al", "Al", "As", "As", "As", "As", "Ga", "As", "Ga", "As", "Ga", "As", "Ga", "As", "Al", "Al", "Al", "Al", "As", "As", "As", "As", "Ga", "As", "Ga", "As", "Ga", "As", "Ga", "As", "Al", "Al", "Al", "Al", "As", "As", "As", "As", "Ga", "As", "Ga", "As", "Ga", "As", "Ga", "As", "As", "As", "As", "As", "Al", "Al", "Al", "Al", "Ga", "Ga", "Ga", "As", "Ga", "As", "As", "As", "As", "Al", "As", "Al", "As", "Al", "As", "Al", "Ga", "As", "Ga", "As", "Ga", "As", "Ga", "As", "Sn", "Sn", "Sn", "Sn", "Sn", "Sn", "Sn", "Sn", "Sn", "Sn", "Sn", "Sn", "Sn", "Sn", "Sn", "Sn", "Sn", "Sn", "Sn", "Sn", "Sn", "Sn", "Sn", "Sn", "Sn", "Sn", "Sn", "Sn", "Sn", "Sn", "Sn", "Sn", "Sn", "Sn", "Sn", "Sn", "Sn", "Sn"], "cartesian_positions_angstrom": [[-2.386, 2.462, -16.619], [-0.186, 4.463, -16.701], [-4.418, 4.659, -16.364], [-13.923, 2.694, -16.518], [-5.816, 2.009, -16.475], [-9.786, 2.655, -16.25], [-7.535, 4.464, -16.195], [-11.834, 4.358, -16.25], [-2.066, 1.428, -14.106], [-0.052, 5.656, -14.26], [-12.004, 5.623, -14.119], [-14.028, 1.366, -14.162], [-4.068, 5.695, -13.908], [-9.995, 1.356, -13.964], [-6.022, 1.482, -13.854], [-7.95, 5.673, -13.889], [-1.987, 2.841, -12.093], [-14.06, 2.816, -12.147], [-16.05, 4.264, -12.174], [-6.014, 2.906, -11.912], [-10.04, 2.837, -12.008], [-12.05, 4.226, -12.088], [-3.986, 4.244, -11.966], [-8.044, 4.244, -11.93], [-1.974, 1.433, -10.067], [-14.06, 1.428, -10.098], [-6.014, 1.41, -9.982], [-10.059, 1.416, -10.015], [-16.047, 5.642, -10.107], [-12.065, 5.658, -10.069], [-3.98, 5.691, -9.997], [-8.043, 5.688, -9.968], [-1.983, 2.831, -8.04], [-14.059, 2.82, -8.054], [-6.013, 2.846, -8.007], [-10.057, 2.841, -8.021], [-16.048, 4.257, -8.056], [-12.061, 4.251, -8.043], [-3.995, 4.244, -8.015], [-8.036, 4.236, -8.0], [-12.044, 0.0, -6.022], [-14.051, 1.422, -6.022], [-8.029, 0.0, -6.022], [-10.037, 1.422, -6.022], [-4.015, 0.0, -6.022], [-6.022, 1.422, -6.022], [0.0, 0.0, -6.022], [-2.007, 1.422, -6.022], [-14.051, 2.833, -4.015], [-10.037, 2.833, -4.015], [-6.022, 2.833, -4.015], [-2.007, 2.833, -4.015], [-12.044, 4.245, -4.015], [-8.029, 4.245, -4.015], [-4.015, 4.245, -4.015], [0.0, 4.245, -4.015], [-12.044, 0.0, -2.007], [-14.051, 1.422, -2.007], [-8.029, 0.0, -2.007], [-10.037, 1.422, -2.007], [-4.015, 0.0, -2.007], [-6.022, 1.422, -2.007], [0.0, 0.0, -2.007], [-2.007, 1.422, -2.007], [-14.051, 2.833, 0.0], [-10.037, 2.833, 0.0], [-6.022, 2.833, 0.0], [-2.007, 2.833, 0.0], [-12.044, 4.245, 0.0], [-8.029, 4.245, 0.0], [-4.015, 4.245, 0.0], [0.0, 4.245, 0.0], [-12.044, 0.0, 2.007], [-14.051, 1.422, 2.007], [-8.029, 0.0, 2.007], [-10.037, 1.422, 2.007], [-4.015, 0.0, 2.007], [-6.022, 1.422, 2.007], [0.0, 0.0, 2.007], [-2.007, 1.422, 2.007], [-14.051, 2.833, 4.015], [-10.037, 2.833, 4.015], [-6.022, 2.833, 4.015], [-2.007, 2.833, 4.015], [-12.044, 4.245, 4.015], [-8.029, 4.245, 4.015], [-4.015, 4.245, 4.015], [0.0, 4.245, 4.015], [-12.044, 0.0, 6.022], [-14.051, 1.422, 6.022], [-8.029, 0.0, 6.022], [-10.037, 1.422, 6.022], [-4.015, 0.0, 6.022], [-6.022, 1.422, 6.022], [0.0, 0.0, 6.022], [-2.007, 1.422, 6.022], [-4.019, 4.233, 7.991], [-16.036, 4.244, 8.024], [-8.058, 4.247, 8.031], [-12.042, 4.261, 8.065], [-1.991, 2.847, 8.008], [-6.048, 2.845, 8.012], [-14.03, 2.824, 8.052], [-10.057, 2.817, 8.058], [-4.024, 5.705, 9.942], [-16.022, 5.671, 10.027], [-8.069, 5.658, 10.048], [-1.986, 1.407, 9.981], [-12.045, 5.638, 10.128], [-6.057, 1.409, 9.989], [-14.03, 1.432, 10.091], [-10.059, 1.432, 10.108], [-4.024, 4.22, 11.863], [-1.996, 2.895, 11.916], [-16.04, 4.251, 12.03], [-6.037, 2.862, 11.953], [-8.046, 4.246, 12.067], [-14.054, 2.814, 12.143], [-12.057, 4.246, 12.194], [-10.053, 2.821, 12.166], [-3.986, 5.649, 13.788], [-2.053, 1.458, 13.851], [-0.087, 5.682, 14.018], [-5.947, 1.418, 13.901], [-7.948, 5.68, 14.066], [-14.117, 1.396, 14.175], [-12.079, 5.628, 14.284], [-10.015, 1.353, 14.174], [-3.689, 4.801, 16.303], [-0.642, 4.504, 16.386], [-2.358, 2.013, 16.448], [-5.503, 2.384, 16.352], [-7.623, 4.366, 16.343], [-14.45, 2.572, 16.621], [-12.16, 4.422, 16.734], [-9.875, 2.598, 16.568], [-0.781, 4.772, 19.291], [-4.192, 4.709, 19.226], [-7.425, 4.792, 19.185], [-10.637, 4.846, 19.34], [-13.778, 4.701, 19.62], [-15.116, 1.827, 19.472], [-2.246, 1.936, 19.458], [-5.627, 1.862, 19.315], [-8.848, 1.917, 19.325], [-12.02, 1.95, 19.793], [-2.567, 1.871, 22.346], [-5.789, 1.912, 22.256], [-9.015, 1.946, 22.37], [-12.242, 1.885, 22.711], [-15.431, 1.936, 22.472], [-0.806, 4.736, 22.364], [-3.927, 4.71, 22.191], [-7.203, 4.765, 22.215], [-10.405, 4.729, 22.387], [-13.629, 4.733, 22.614], [-4.171, 4.785, 25.115], [-7.309, 4.791, 25.197], [-10.61, 4.814, 25.326], [-13.853, 4.69, 25.61], [-1.016, 4.69, 25.438], [-2.471, 1.946, 25.342], [-5.634, 1.96, 25.258], [-8.719, 1.963, 25.409], [-12.075, 2.038, 25.679], [-15.343, 1.888, 25.645]]}}, {"contact_face": "(110)", "contact_strains_percent": [1.7, -3.5], "area_angstrom2": 91.0, "formula": "Al28As60Ga32Sn56", "electron_barrier_eV": 0.94, "hole_barrier_eV": 0.8, "interface_energy_J_per_m2": 0.61, "k_mesh": [4, 2, 1], "largest_force_eV_per_angstrom": 0.058, "relaxation_settled": true, "thickest_mixed_layer_angstrom": 0.0, "contact_atoms": 56, "contact_atoms_over_3.6_angstrom_from_the_semiconductors": 42, "structure_from_the_learned_potential": {"lattice_angstrom": [[-8.029, 0.0, 0.0], [-4.015, -11.333, 0.0], [1.363, 1.785, 47.884]], "species": ["Sn", "Sn", "Sn", "Sn", "Sn", "Sn", "Sn", "Sn", "Sn", "Sn", "Sn", "Sn", "Sn", "Sn", "As", "As", "Ga", "As", "As", "Ga", "Ga", "Ga", "Al", "Al", "Al", "As", "As", "Al", "As", "As", "As", "As", "As", "As", "Ga", "Ga", "Ga", "Ga", "Al", "Al", "Al", "Al", "As", "As", "As", "As", "Ga", "As", "Ga", "As", "Ga", "As", "Ga", "As", "Al", "Al", "Al", "Al", "As", "As", "As", "As", "Ga", "As", "Ga", "As", "Ga", "As", "Ga", "As", "Al", "Al", "Al", "Al", "As", "As", "As", "As", "Ga", "As", "Ga", "As", "Ga", "As", "Ga", "As", "Al", "Al", "Al", "Al", "As", "As", "As", "As", "Ga", "As", "Ga", "As", "Ga", "As", "Ga", "As", "As", "As", "As", "As", "Al", "Al", "Al", "Al", "Ga", "Ga", "Ga", "Ga", "As", "As", "As", "As", "As", "As", "Al", "As", "Al", "As", "Al", "Al", "Ga", "Ga", "As", "Ga", "Ga", "As", "As", "As", "Sn", "Sn", "Sn", "Sn", "Sn", "Sn", "Sn", "Sn", "Sn", "Sn", "Sn", "Sn", "Sn", "Sn", "Sn", "Sn", "Sn", "Sn", "Sn", "Sn", "Sn", "Sn", "Sn", "Sn", "Sn", "Sn", "Sn", "Sn", "Sn", "Sn", "Sn", "Sn", "Sn", "Sn", "Sn", "Sn", "Sn", "Sn", "Sn", "Sn", "Sn", "Sn"], "cartesian_positions_angstrom": [[-8.115, -2.082, -19.307], [-4.073, -6.57, -19.095], [-3.912, -3.648, -18.823], [-8.09, -11.286, -18.77], [-3.858, -10.394, -18.468], [-7.946, -8.334, -18.336], [-7.954, -5.022, -18.361], [-6.016, -3.488, -16.571], [-1.88, -3.25, -16.535], [-5.68, -9.001, -16.626], [-4.063, -1.34, -16.264], [-7.796, -1.248, -16.381], [-3.849, -6.904, -16.292], [-9.224, -7.77, -15.798], [-9.892, -9.78, -14.055], [-5.967, -9.911, -14.102], [-7.912, 0.112, -14.073], [-2.058, -4.258, -14.038], [-6.207, -4.424, -14.074], [-3.971, 0.035, -13.996], [-8.239, -5.896, -14.04], [-4.095, -5.623, -13.996], [-6.066, -2.872, -12.117], [-6.0, -8.49, -12.06], [-1.982, -2.788, -12.079], [-7.998, -1.375, -12.095], [-4.038, -1.46, -12.063], [-10.007, -8.51, -11.97], [-3.99, -7.101, -12.04], [-8.018, -7.118, -11.945], [-1.988, -4.224, -10.071], [-6.026, -9.938, -10.07], [-6.008, -4.23, -10.065], [-10.044, -9.94, -10.002], [-4.026, -0.028, -10.035], [-4.0, -5.656, -10.04], [-8.031, -0.016, -10.026], [-8.011, -5.645, -9.992], [-6.02, -8.513, -8.045], [-2.007, -2.843, -8.033], [-6.017, -2.836, -8.033], [-10.039, -8.496, -8.017], [-4.017, -7.087, -8.04], [-4.01, -1.433, -8.026], [-8.031, -1.438, -8.029], [-8.024, -7.095, -8.018], [-8.029, -5.667, -6.022], [-10.037, -9.911, -6.022], [-4.015, -5.667, -6.022], [-6.022, -9.911, -6.022], [-4.015, 0.0, -6.022], [-6.022, -4.245, -6.022], [0.0, 0.0, -6.022], [-2.007, -4.245, -6.022], [-10.037, -8.5, -4.015], [-6.022, -8.5, -4.015], [-6.022, -2.833, -4.015], [-2.007, -2.833, -4.015], [-8.029, -7.089, -4.015], [-4.015, -7.089, -4.015], [-4.015, -1.422, -4.015], [-8.029, -1.422, -4.015], [-8.029, -5.667, -2.007], [-10.037, -9.911, -2.007], [-4.015, -5.667, -2.007], [-6.022, -9.911, -2.007], [-4.015, 0.0, -2.007], [-6.022, -4.245, -2.007], [0.0, 0.0, -2.007], [-2.007, -4.245, -2.007], [-10.037, -8.5, 0.0], [-6.022, -8.5, 0.0], [-6.022, -2.833, 0.0], [-2.007, -2.833, 0.0], [-8.029, -7.089, 0.0], [-4.015, -7.089, 0.0], [-4.015, -1.422, 0.0], [-8.029, -1.422, 0.0], [-8.029, -5.667, 2.007], [-10.037, -9.911, 2.007], [-4.015, -5.667, 2.007], [-6.022, -9.911, 2.007], [-4.015, 0.0, 2.007], [-6.022, -4.245, 2.007], [0.0, 0.0, 2.007], [-2.007, -4.245, 2.007], [-10.037, -8.5, 4.015], [-6.022, -8.5, 4.015], [-6.022, -2.833, 4.015], [-2.007, -2.833, 4.015], [-8.029, -7.089, 4.015], [-4.015, -7.089, 4.015], [-4.015, -1.422, 4.015], [-8.029, -1.422, 4.015], [-8.029, -5.667, 6.022], [-10.037, -9.911, 6.022], [-4.015, -5.667, 6.022], [-6.022, -9.911, 6.022], [-4.015, 0.0, 6.022], [-6.022, -4.245, 6.022], [0.0, 0.0, 6.022], [-2.007, -4.245, 6.022], [-8.033, -7.094, 8.018], [-4.019, -1.432, 8.028], [-8.031, -1.438, 8.027], [-4.014, -7.087, 8.04], [-6.023, -2.84, 8.03], [-6.021, -8.497, 8.02], [-10.039, -8.512, 8.041], [-2.014, -2.838, 8.034], [-8.041, -5.646, 9.994], [-4.03, -5.659, 10.044], [-3.999, -0.028, 10.041], [-8.026, -0.016, 10.022], [-6.012, -9.937, 10.012], [-10.028, -9.94, 10.062], [-6.037, -4.223, 10.064], [-2.018, -4.233, 10.067], [-8.032, -7.12, 11.946], [-4.042, -7.11, 12.04], [-10.055, -8.476, 12.036], [-3.99, -1.456, 12.072], [-6.053, -8.533, 12.002], [-8.059, -1.375, 12.089], [-6.044, -2.784, 12.069], [-1.962, -2.874, 12.12], [-3.919, -5.63, 13.989], [-4.093, 0.026, 14.019], [-5.955, -4.276, 14.008], [-7.818, -5.892, 14.034], [-0.074, 0.125, 14.052], [-10.082, -9.856, 14.088], [-1.819, -4.406, 14.087], [-6.164, -9.82, 14.101], [-6.821, -7.76, 15.795], [-4.183, -6.871, 16.307], [-7.936, -1.298, 16.319], [-4.201, -1.337, 16.308], [-1.993, -3.241, 16.496], [-6.112, -3.566, 16.607], [-10.401, -8.99, 16.632], [-8.313, -5.064, 18.342], [-8.138, -8.278, 18.307], [-3.805, 0.095, 18.786], [-4.227, -10.447, 18.394], [-3.976, -3.502, 18.881], [-3.874, -6.441, 19.101], [-7.881, -2.09, 19.236], [-1.91, -4.768, 20.95], [-5.934, -3.249, 21.151], [-2.27, -1.583, 20.719], [-10.132, -8.138, 20.778], [-6.378, -6.352, 20.526], [-6.185, 0.143, 20.515], [-5.999, -9.485, 20.847], [-4.232, -5.209, 22.822], [-8.151, -3.318, 23.112], [-4.156, -1.651, 23.007], [-4.131, -8.228, 23.028], [-8.291, -6.676, 22.839], [-8.278, -0.147, 22.701], [-8.203, -9.894, 22.891], [-10.359, -6.38, 25.061], [-6.328, -4.995, 25.022], [-2.549, -3.353, 24.899], [-10.382, -9.724, 24.958], [-6.426, -8.156, 24.903], [-6.403, -1.446, 24.976], [-2.218, 0.058, 25.044], [-4.493, -6.55, 27.154], [-8.303, -5.068, 27.29], [-4.734, -3.239, 27.012], [-4.481, -9.616, 27.249], [-8.618, -8.187, 27.031], [-8.627, -1.96, 26.818], [-4.21, -0.065, 27.239]]}, "structure_relaxed_in_r2scan": {"lattice_angstrom": [[-8.029, 0.0, 0.0], [-4.015, -11.333, 0.0], [1.348, 1.88, 47.916]], "species": ["Sn", "Sn", "Sn", "Sn", "Sn", "Sn", "Sn", "Sn", "Sn", "Sn", "Sn", "Sn", "Sn", "Sn", "As", "As", "Ga", "As", "As", "Ga", "Ga", "Ga", "Al", "Al", "Al", "As", "As", "Al", "As", "As", "As", "As", "As", "As", "Ga", "Ga", "Ga", "Ga", "Al", "Al", "Al", "Al", "As", "As", "As", "As", "Ga", "As", "Ga", "As", "Ga", "As", "Ga", "As", "Al", "Al", "Al", "Al", "As", "As", "As", "As", "Ga", "As", "Ga", "As", "Ga", "As", "Ga", "As", "Al", "Al", "Al", "Al", "As", "As", "As", "As", "Ga", "As", "Ga", "As", "Ga", "As", "Ga", "As", "Al", "Al", "Al", "Al", "As", "As", "As", "As", "Ga", "As", "Ga", "As", "Ga", "As", "Ga", "As", "As", "As", "As", "As", "Al", "Al", "Al", "Al", "Ga", "Ga", "Ga", "Ga", "As", "As", "As", "As", "As", "As", "Al", "As", "Al", "As", "Al", "Al", "Ga", "Ga", "As", "Ga", "Ga", "As", "As", "As", "Sn", "Sn", "Sn", "Sn", "Sn", "Sn", "Sn", "Sn", "Sn", "Sn", "Sn", "Sn", "Sn", "Sn", "Sn", "Sn", "Sn", "Sn", "Sn", "Sn", "Sn", "Sn", "Sn", "Sn", "Sn", "Sn", "Sn", "Sn", "Sn", "Sn", "Sn", "Sn", "Sn", "Sn", "Sn", "Sn", "Sn", "Sn", "Sn", "Sn", "Sn", "Sn"], "cartesian_positions_angstrom": [[-8.118, -2.114, -19.311], [-4.095, -6.643, -19.164], [-3.9, -3.729, -18.728], [-8.147, -11.273, -18.769], [-3.839, -10.444, -18.467], [-7.904, -8.325, -18.294], [-7.939, -5.042, -18.292], [-6.028, -3.427, -16.565], [-1.864, -3.263, -16.529], [-5.649, -9.011, -16.601], [-4.036, -1.349, -16.269], [-7.832, -1.242, -16.373], [-3.841, -6.89, -16.322], [-9.225, -7.759, -15.794], [-9.905, -9.772, -14.075], [-5.987, -9.889, -14.075], [-7.932, 0.127, -14.075], [-2.063, -4.254, -14.018], [-6.215, -4.398, -14.076], [-3.976, 0.034, -14.012], [-8.235, -5.887, -14.054], [-4.106, -5.617, -14.019], [-6.07, -2.859, -12.118], [-6.002, -8.473, -12.05], [-1.987, -2.777, -12.074], [-8.002, -1.362, -12.092], [-4.043, -1.446, -12.061], [-10.01, -8.504, -11.984], [-3.988, -7.088, -12.044], [-8.02, -7.101, -11.943], [-1.994, -4.219, -10.062], [-6.03, -9.934, -10.064], [-6.013, -4.227, -10.063], [-10.046, -9.934, -10.006], [-4.029, -0.023, -10.043], [-4.003, -5.65, -10.053], [-8.033, -0.009, -10.034], [-8.017, -5.637, -10.0], [-6.021, -8.508, -8.047], [-2.007, -2.836, -8.034], [-6.017, -2.831, -8.037], [-10.039, -8.492, -8.023], [-4.017, -7.077, -8.04], [-4.011, -1.422, -8.024], [-8.03, -1.427, -8.027], [-8.026, -7.084, -8.018], [-8.029, -5.667, -6.022], [-10.037, -9.911, -6.022], [-4.015, -5.667, -6.022], [-6.022, -9.911, -6.022], [-4.015, 0.0, -6.022], [-6.022, -4.245, -6.022], [0.0, 0.0, -6.022], [-2.007, -4.245, -6.022], [-10.037, -8.5, -4.015], [-6.022, -8.5, -4.015], [-6.022, -2.833, -4.015], [-2.007, -2.833, -4.015], [-8.029, -7.089, -4.015], [-4.015, -7.089, -4.015], [-4.015, -1.422, -4.015], [-8.029, -1.422, -4.015], [-8.029, -5.667, -2.007], [-10.037, -9.911, -2.007], [-4.015, -5.667, -2.007], [-6.022, -9.911, -2.007], [-4.015, 0.0, -2.007], [-6.022, -4.245, -2.007], [0.0, 0.0, -2.007], [-2.007, -4.245, -2.007], [-10.037, -8.5, 0.0], [-6.022, -8.5, 0.0], [-6.022, -2.833, 0.0], [-2.007, -2.833, 0.0], [-8.029, -7.089, 0.0], [-4.015, -7.089, 0.0], [-4.015, -1.422, 0.0], [-8.029, -1.422, 0.0], [-8.029, -5.667, 2.007], [-10.037, -9.911, 2.007], [-4.015, -5.667, 2.007], [-6.022, -9.911, 2.007], [-4.015, 0.0, 2.007], [-6.022, -4.245, 2.007], [0.0, 0.0, 2.007], [-2.007, -4.245, 2.007], [-10.037, -8.5, 4.015], [-6.022, -8.5, 4.015], [-6.022, -2.833, 4.015], [-2.007, -2.833, 4.015], [-8.029, -7.089, 4.015], [-4.015, -7.089, 4.015], [-4.015, -1.422, 4.015], [-8.029, -1.422, 4.015], [-8.029, -5.667, 6.022], [-10.037, -9.911, 6.022], [-4.015, -5.667, 6.022], [-6.022, -9.911, 6.022], [-4.015, 0.0, 6.022], [-6.022, -4.245, 6.022], [0.0, 0.0, 6.022], [-2.007, -4.245, 6.022], [-8.031, -7.084, 8.017], [-4.016, -1.422, 8.025], [-8.028, -1.431, 8.021], [-4.012, -7.078, 8.04], [-6.02, -2.836, 8.034], [-6.02, -8.493, 8.025], [-10.035, -8.508, 8.046], [-2.012, -2.835, 8.04], [-8.035, -5.637, 10.0], [-4.027, -5.654, 10.053], [-3.995, -0.023, 10.046], [-8.023, -0.007, 10.018], [-6.01, -9.934, 10.009], [-10.025, -9.934, 10.062], [-6.031, -4.217, 10.063], [-2.015, -4.232, 10.066], [-8.028, -7.107, 11.939], [-4.041, -7.091, 12.044], [-10.055, -8.463, 12.042], [-3.98, -1.446, 12.066], [-6.045, -8.52, 12.0], [-8.05, -1.366, 12.063], [-6.037, -2.777, 12.076], [-1.953, -2.864, 12.122], [-3.91, -5.611, 14.012], [-4.07, 0.03, 14.021], [-5.961, -4.263, 14.016], [-7.817, -5.892, 14.047], [-0.072, 0.119, 14.034], [-10.072, -9.871, 14.073], [-1.804, -4.394, 14.084], [-6.147, -9.802, 14.09], [-6.801, -7.76, 15.791], [-4.148, -6.896, 16.303], [-8.092, -1.289, 16.285], [-4.109, -1.349, 16.293], [-2.007, -3.327, 16.547], [-6.155, -3.409, 16.587], [-10.418, -9.046, 16.61], [-8.185, -5.169, 18.315], [-8.164, -8.314, 18.261], [-3.753, 0.059, 18.795], [-4.27, -10.479, 18.348], [-4.05, -3.527, 18.828], [-3.856, -6.477, 19.116], [-7.84, -2.113, 19.223], [-1.86, -4.774, 20.839], [-5.893, -3.214, 21.211], [-2.262, -1.617, 20.731], [-10.071, -8.161, 20.764], [-6.368, -6.288, 20.53], [-6.191, 0.136, 20.449], [-5.982, -9.47, 20.84], [-4.201, -5.228, 22.785], [-8.167, -3.376, 23.161], [-4.144, -1.636, 23.04], [-4.078, -8.278, 23.069], [-8.304, -6.635, 22.843], [-8.287, -0.145, 22.636], [-8.2, -9.928, 22.936], [-10.374, -6.345, 25.086], [-6.277, -5.017, 25.054], [-2.583, -3.321, 24.896], [-10.369, -9.721, 25.022], [-6.48, -8.15, 24.804], [-6.432, -1.382, 24.965], [-2.163, 0.054, 25.029], [-4.527, -6.57, 27.147], [-8.265, -5.104, 27.318], [-4.81, -3.163, 27.08], [-4.533, -9.594, 27.293], [-8.643, -8.19, 27.027], [-8.681, -1.963, 26.818], [-4.187, -0.125, 27.258]]}}, {"contact_face": "(110)", "contact_strains_percent": [1.7, -6.2], "area_angstrom2": 113.8, "formula": "Al35As76Ga40Sn73", "electron_barrier_eV": 0.98, "hole_barrier_eV": 0.76, "interface_energy_J_per_m2": 0.62, "k_mesh": [4, 2, 1], "largest_force_eV_per_angstrom": 0.046, "relaxation_settled": true, "thickest_mixed_layer_angstrom": 0.3, "contact_atoms": 73, "contact_atoms_over_3.6_angstrom_from_the_semiconductors": 55, "structure_from_the_learned_potential": {"lattice_angstrom": [[-8.029, 5.667, 0.0], [-4.015, -11.333, 0.0], [1.066, -1.331, 49.219]], "species": ["Sn", "Sn", "Sn", "Sn", "Sn", "Sn", "Sn", "Sn", "Sn", "Sn", "Sn", "Sn", "Sn", "Sn", "Sn", "Sn", "Sn", "As", "Sn", "As", "As", "Ga", "As", "As", "Ga", "Ga", "As", "Ga", "Ga", "Al", "Al", "As", "Al", "Al", "Al", "As", "As", "As", "As", "As", "As", "As", "As", "As", "Ga", "Ga", "Ga", "Ga", "Ga", "Al", "Al", "Al", "Al", "Al", "As", "As", "As", "As", "As", "Ga", "As", "Ga", "As", "Ga", "As", "Ga", "As", "Ga", "As", "Al", "Al", "Al", "Al", "Al", "As", "As", "As", "As", "As", "Ga", "As", "Ga", "As", "Ga", "As", "Ga", "As", "Ga", "As", "Al", "Al", "Al", "Al", "Al", "As", "As", "As", "As", "As", "Ga", "As", "Ga", "As", "Ga", "As", "Ga", "As", "Ga", "As", "Al", "Al", "Al", "Al", "Al", "As", "As", "As", "As", "As", "Ga", "As", "Ga", "As", "Ga", "As", "Ga", "As", "Ga", "As", "As", "As", "As", "As", "As", "Al", "Al", "Al", "Al", "Al", "Ga", "Ga", "Ga", "Ga", "Ga", "As", "As", "As", "As", "As", "As", "As", "Al", "As", "As", "Al", "Al", "Al", "As", "Al", "Ga", "As", "Ga", "Ga", "Ga", "As", "As", "As", "Ga", "As", "Sn", "Sn", "Sn", "Sn", "Sn", "Sn", "Sn", "Sn", "Sn", "Sn", "Sn", "Sn", "Sn", "Sn", "Sn", "Sn", "Sn", "Sn", "Sn", "Sn", "Sn", "Sn", "Sn", "Sn", "Sn", "Sn", "Sn", "Sn", "Sn", "Sn", "Sn", "Sn", "Sn", "Sn", "Sn", "Sn", "Sn", "Sn", "Sn", "Sn", "Sn", "Sn", "Sn", "Sn", "Sn", "Sn", "Sn", "Sn", "Sn", "Sn", "Sn", "Sn", "Sn", "Sn", "Sn"], "cartesian_positions_angstrom": [[-2.217, -7.85, -19.804], [-6.766, 2.216, -19.416], [-7.091, -7.284, -19.397], [-7.672, -0.63, -19.209], [-6.574, -4.412, -18.908], [-2.491, 0.858, -19.059], [-3.084, -2.395, -18.902], [-3.578, -5.371, -18.775], [0.126, -0.636, -18.731], [-9.447, -4.83, -18.262], [-6.118, -8.898, -16.538], [-5.638, -3.148, -16.402], [-6.369, 2.529, -16.444], [-4.077, -6.946, -16.375], [-8.239, -6.979, -16.462], [-7.656, -1.16, -16.376], [-9.846, -2.919, -16.226], [-8.294, 4.331, -16.075], [-2.869, -2.122, -15.826], [-2.098, -4.155, -14.106], [-5.902, 1.336, -14.076], [-8.034, 0.131, -14.094], [-6.029, -4.283, -14.022], [-1.976, 1.426, -14.041], [-3.846, -0.15, -14.065], [-8.019, -5.708, -14.098], [-10.005, -4.28, -13.977], [-8.012, 5.676, -14.031], [-4.026, -5.68, -14.026], [-6.054, -2.796, -12.065], [-5.974, 2.812, -12.085], [-8.058, -1.366, -12.106], [-6.013, -8.488, -12.038], [-2.018, -2.857, -12.025], [-10.027, -2.819, -12.013], [-8.012, -7.091, -12.061], [-4.004, -7.098, -12.033], [-8.012, 4.198, -12.066], [-4.016, -1.442, -11.995], [-6.031, -4.228, -10.06], [-6.018, 1.426, -10.054], [-1.993, 1.406, -10.051], [-2.001, -4.252, -10.023], [-10.03, -4.25, -10.029], [-8.025, -0.001, -10.044], [-4.02, -5.657, -10.033], [-8.013, 5.644, -10.05], [-8.023, -5.667, -10.036], [-4.016, 0.008, -10.009], [-6.024, -2.837, -8.031], [-6.02, 2.832, -8.032], [-6.017, -8.51, -8.035], [-2.005, -2.832, -8.022], [-10.038, -2.831, -8.024], [-8.027, -1.425, -8.038], [-8.023, -7.097, -8.036], [-4.02, -7.088, -8.034], [-8.026, 4.241, -8.033], [-4.016, -1.428, -8.021], [-8.029, -5.667, -6.022], [-6.022, 1.422, -6.022], [-8.029, 0.0, -6.022], [-10.037, -4.245, -6.022], [-4.015, -5.667, -6.022], [-6.022, -9.911, -6.022], [-4.015, 0.0, -6.022], [-6.022, -4.245, -6.022], [0.0, 0.0, -6.022], [-2.007, -4.245, -6.022], [-6.022, 2.833, -4.015], [-10.037, -2.833, -4.015], [-6.022, -8.5, -4.015], [-6.022, -2.833, -4.015], [-2.007, -2.833, -4.015], [-8.029, -7.089, -4.015], [-8.029, -1.422, -4.015], [-4.015, -7.089, -4.015], [-4.015, -1.422, -4.015], [-8.029, 4.245, -4.015], [-8.029, -5.667, -2.007], [-6.022, 1.422, -2.007], [-8.029, 0.0, -2.007], [-10.037, -4.245, -2.007], [-4.015, -5.667, -2.007], [-6.022, -9.911, -2.007], [-4.015, 0.0, -2.007], [-6.022, -4.245, -2.007], [0.0, 0.0, -2.007], [-2.007, -4.245, -2.007], [-6.022, 2.833, 0.0], [-10.037, -2.833, 0.0], [-6.022, -8.5, 0.0], [-6.022, -2.833, 0.0], [-2.007, -2.833, 0.0], [-8.029, -7.089, 0.0], [-8.029, -1.422, 0.0], [-4.015, -7.089, 0.0], [-4.015, -1.422, 0.0], [-8.029, 4.245, 0.0], [-8.029, -5.667, 2.007], [-6.022, 1.422, 2.007], [-8.029, 0.0, 2.007], [-10.037, -4.245, 2.007], [-4.015, -5.667, 2.007], [-6.022, -9.911, 2.007], [-4.015, 0.0, 2.007], [-6.022, -4.245, 2.007], [0.0, 0.0, 2.007], [-2.007, -4.245, 2.007], [-6.022, 2.833, 4.015], [-10.037, -2.833, 4.015], [-6.022, -8.5, 4.015], [-6.022, -2.833, 4.015], [-2.007, -2.833, 4.015], [-8.029, -7.089, 4.015], [-8.029, -1.422, 4.015], [-4.015, -7.089, 4.015], [-4.015, -1.422, 4.015], [-8.029, 4.245, 4.015], [-8.029, -5.667, 6.022], [-6.022, 1.422, 6.022], [-8.029, 0.0, 6.022], [-10.037, -4.245, 6.022], [-4.015, -5.667, 6.022], [-6.022, -9.911, 6.022], [-4.015, 0.0, 6.022], [-6.022, -4.245, 6.022], [0.0, 0.0, 6.022], [-2.007, -4.245, 6.022], [-8.035, -1.431, 8.014], [-4.016, -1.422, 8.029], [-8.037, -7.095, 8.035], [-8.034, 4.234, 8.036], [-4.011, -7.098, 8.038], [-6.023, -2.83, 8.01], [-6.022, 2.824, 8.036], [-6.024, -8.502, 8.035], [-10.043, -2.844, 8.032], [-2.014, -2.836, 8.034], [-8.033, 0.025, 9.982], [-8.044, 5.656, 10.038], [-8.046, -5.666, 10.036], [-4.0, -0.014, 10.038], [-4.013, -5.676, 10.044], [-6.023, -4.271, 9.991], [-6.011, 1.418, 10.062], [-2.006, 1.428, 10.062], [-10.06, -4.243, 10.061], [-2.011, -4.24, 10.064], [-8.036, -1.44, 11.941], [-8.037, -7.096, 12.056], [-6.034, 2.852, 12.063], [-4.004, -1.477, 12.031], [-8.043, 4.24, 12.076], [-6.04, -2.852, 11.957], [-6.024, -8.476, 12.064], [-10.063, -2.795, 12.047], [-4.045, -7.036, 12.118], [-1.986, -2.883, 12.115], [-3.991, -0.014, 13.982], [-6.01, 1.392, 14.043], [-7.887, -0.168, 14.012], [-8.032, -5.672, 14.045], [-8.036, 5.737, 14.018], [-10.022, -4.241, 14.037], [-2.022, 1.437, 14.069], [-6.112, -4.15, 14.021], [-4.062, -5.59, 14.145], [-1.917, -4.391, 14.13], [-6.982, -2.184, 15.691], [-8.044, 4.46, 16.351], [-8.028, -6.974, 16.421], [-9.737, -3.045, 16.413], [-4.288, -1.277, 16.285], [-3.954, -6.911, 16.473], [-2.105, -3.128, 16.493], [-6.064, 2.358, 16.541], [-5.938, -9.006, 16.636], [-6.515, -3.512, 18.317], [-9.035, -5.049, 18.497], [-3.692, -3.262, 19.194], [-8.221, 1.616, 18.619], [-3.967, 0.799, 18.276], [-3.806, -6.213, 19.268], [-3.965, -9.303, 19.339], [-7.563, -1.104, 19.502], [-7.953, 4.672, 19.22], [-7.643, -7.772, 19.523], [-6.02, 3.531, 21.232], [-5.905, 0.484, 21.442], [-1.862, 2.091, 21.608], [-5.853, -2.847, 21.56], [-2.604, -0.778, 20.5], [-9.919, -4.548, 21.491], [-6.017, -5.87, 21.19], [-1.743, -4.036, 21.57], [-9.824, -1.476, 21.274], [-4.093, -7.432, 23.269], [-8.103, 6.212, 23.55], [-7.991, -3.245, 23.549], [-8.082, 3.228, 23.391], [-8.078, -6.472, 23.345], [-3.999, -4.454, 23.524], [-7.962, -0.137, 23.606], [-3.927, 1.781, 23.676], [-3.834, -1.258, 23.27], [-6.234, 2.149, 25.578], [-5.759, -0.852, 25.677], [-1.964, 1.213, 25.943], [-5.918, -3.883, 25.828], [-2.052, -2.042, 25.674], [-5.948, 5.555, 25.539], [-6.048, -7.11, 25.588], [-10.006, 0.625, 25.729], [-10.289, -2.801, 25.444], [-3.824, -9.766, 28.08], [-7.762, 4.213, 27.438], [-7.846, -5.484, 27.534], [-8.144, 1.256, 28.118], [-4.077, 2.795, 27.742], [-3.837, -6.601, 27.581], [-8.147, -1.678, 27.259], [-3.689, -0.542, 27.852], [-4.476, -3.503, 28.597]]}, "structure_relaxed_in_r2scan": {"lattice_angstrom": [[-8.029, 5.667, 0.0], [-4.015, -11.333, 0.0], [1.146, -1.442, 49.304]], "species": ["Sn", "Sn", "Sn", "Sn", "Sn", "Sn", "Sn", "Sn", "Sn", "Sn", "Sn", "Sn", "Sn", "Sn", "Sn", "Sn", "Sn", "As", "Sn", "As", "As", "Ga", "As", "As", "Ga", "Ga", "As", "Ga", "Ga", "Al", "Al", "As", "Al", "Al", "Al", "As", "As", "As", "As", "As", "As", "As", "As", "As", "Ga", "Ga", "Ga", "Ga", "Ga", "Al", "Al", "Al", "Al", "Al", "As", "As", "As", "As", "As", "Ga", "As", "Ga", "As", "Ga", "As", "Ga", "As", "Ga", "As", "Al", "Al", "Al", "Al", "Al", "As", "As", "As", "As", "As", "Ga", "As", "Ga", "As", "Ga", "As", "Ga", "As", "Ga", "As", "Al", "Al", "Al", "Al", "Al", "As", "As", "As", "As", "As", "Ga", "As", "Ga", "As", "Ga", "As", "Ga", "As", "Ga", "As", "Al", "Al", "Al", "Al", "Al", "As", "As", "As", "As", "As", "Ga", "As", "Ga", "As", "Ga", "As", "Ga", "As", "Ga", "As", "As", "As", "As", "As", "As", "Al", "Al", "Al", "Al", "Al", "Ga", "Ga", "Ga", "Ga", "Ga", "As", "As", "As", "As", "As", "As", "As", "Al", "As", "As", "Al", "Al", "Al", "As", "Al", "Ga", "As", "Ga", "Ga", "Ga", "As", "As", "As", "Ga", "As", "Sn", "Sn", "Sn", "Sn", "Sn", "Sn", "Sn", "Sn", "Sn", "Sn", "Sn", "Sn", "Sn", "Sn", "Sn", "Sn", "Sn", "Sn", "Sn", "Sn", "Sn", "Sn", "Sn", "Sn", "Sn", "Sn", "Sn", "Sn", "Sn", "Sn", "Sn", "Sn", "Sn", "Sn", "Sn", "Sn", "Sn", "Sn", "Sn", "Sn", "Sn", "Sn", "Sn", "Sn", "Sn", "Sn", "Sn", "Sn", "Sn", "Sn", "Sn", "Sn", "Sn", "Sn", "Sn"], "cartesian_positions_angstrom": [[-2.266, -7.902, -19.82], [-6.865, 2.367, -19.61], [-7.111, -7.378, -19.375], [-7.741, -0.532, -19.245], [-6.562, -4.483, -18.876], [-2.624, 0.828, -19.003], [-3.082, -2.36, -19.002], [-3.557, -5.38, -18.812], [0.091, -0.57, -18.67], [-9.45, -4.805, -18.257], [-6.097, -8.885, -16.504], [-5.669, -3.118, -16.402], [-6.392, 2.365, -16.492], [-4.033, -6.914, -16.379], [-8.303, -7.021, -16.463], [-7.646, -1.066, -16.398], [-9.802, -2.915, -16.192], [-8.263, 4.256, -16.087], [-2.881, -2.115, -15.83], [-2.087, -4.134, -14.101], [-5.873, 1.344, -14.039], [-8.016, 0.15, -14.073], [-6.034, -4.275, -14.025], [-1.96, 1.404, -14.022], [-3.851, -0.161, -14.061], [-8.008, -5.736, -14.11], [-9.996, -4.296, -13.962], [-8.002, 5.643, -14.049], [-4.014, -5.67, -14.029], [-6.049, -2.788, -12.062], [-5.96, 2.818, -12.065], [-8.057, -1.365, -12.093], [-6.004, -8.49, -12.036], [-2.012, -2.85, -12.018], [-10.026, -2.815, -12.01], [-7.999, -7.085, -12.048], [-4.001, -7.086, -12.028], [-8.001, 4.2, -12.054], [-4.009, -1.438, -11.978], [-6.027, -4.226, -10.056], [-6.017, 1.423, -10.039], [-1.988, 1.406, -10.043], [-1.999, -4.255, -10.018], [-10.028, -4.252, -10.025], [-8.023, -0.001, -10.042], [-4.017, -5.653, -10.034], [-8.01, 5.645, -10.053], [-8.015, -5.662, -10.039], [-4.012, 0.013, -10.009], [-6.02, -2.833, -8.032], [-6.017, 2.835, -8.031], [-6.014, -8.506, -8.035], [-2.001, -2.83, -8.024], [-10.035, -2.83, -8.026], [-8.025, -1.42, -8.032], [-8.021, -7.089, -8.033], [-4.015, -7.082, -8.03], [-8.023, 4.247, -8.029], [-4.011, -1.422, -8.018], [-8.029, -5.667, -6.022], [-6.022, 1.422, -6.022], [-8.029, 0.0, -6.022], [-10.037, -4.245, -6.022], [-4.015, -5.667, -6.022], [-6.022, -9.911, -6.022], [-4.015, 0.0, -6.022], [-6.022, -4.245, -6.022], [0.0, 0.0, -6.022], [-2.007, -4.245, -6.022], [-6.022, 2.833, -4.015], [-10.037, -2.833, -4.015], [-6.022, -8.5, -4.015], [-6.022, -2.833, -4.015], [-2.007, -2.833, -4.015], [-8.029, -7.089, -4.015], [-8.029, -1.422, -4.015], [-4.015, -7.089, -4.015], [-4.015, -1.422, -4.015], [-8.029, 4.245, -4.015], [-8.029, -5.667, -2.007], [-6.022, 1.422, -2.007], [-8.029, 0.0, -2.007], [-10.037, -4.245, -2.007], [-4.015, -5.667, -2.007], [-6.022, -9.911, -2.007], [-4.015, 0.0, -2.007], [-6.022, -4.245, -2.007], [0.0, 0.0, -2.007], [-2.007, -4.245, -2.007], [-6.022, 2.833, 0.0], [-10.037, -2.833, 0.0], [-6.022, -8.5, 0.0], [-6.022, -2.833, 0.0], [-2.007, -2.833, 0.0], [-8.029, -7.089, 0.0], [-8.029, -1.422, 0.0], [-4.015, -7.089, 0.0], [-4.015, -1.422, 0.0], [-8.029, 4.245, 0.0], [-8.029, -5.667, 2.007], [-6.022, 1.422, 2.007], [-8.029, 0.0, 2.007], [-10.037, -4.245, 2.007], [-4.015, -5.667, 2.007], [-6.022, -9.911, 2.007], [-4.015, 0.0, 2.007], [-6.022, -4.245, 2.007], [0.0, 0.0, 2.007], [-2.007, -4.245, 2.007], [-6.022, 2.833, 4.015], [-10.037, -2.833, 4.015], [-6.022, -8.5, 4.015], [-6.022, -2.833, 4.015], [-2.007, -2.833, 4.015], [-8.029, -7.089, 4.015], [-8.029, -1.422, 4.015], [-4.015, -7.089, 4.015], [-4.015, -1.422, 4.015], [-8.029, 4.245, 4.015], [-8.029, -5.667, 6.022], [-6.022, 1.422, 6.022], [-8.029, 0.0, 6.022], [-10.037, -4.245, 6.022], [-4.015, -5.667, 6.022], [-6.022, -9.911, 6.022], [-4.015, 0.0, 6.022], [-6.022, -4.245, 6.022], [0.0, 0.0, 6.022], [-2.007, -4.245, 6.022], [-8.03, -1.422, 8.012], [-4.01, -1.413, 8.028], [-8.031, -7.082, 8.033], [-8.026, 4.244, 8.033], [-4.01, -7.087, 8.035], [-6.016, -2.824, 8.013], [-6.015, 2.83, 8.036], [-6.021, -8.498, 8.036], [-10.04, -2.836, 8.034], [-2.008, -2.83, 8.036], [-8.026, 0.032, 9.986], [-8.039, 5.665, 10.039], [-8.042, -5.652, 10.036], [-3.993, -0.009, 10.048], [-4.003, -5.668, 10.045], [-6.016, -4.265, 9.989], [-6.004, 1.422, 10.055], [-2.004, 1.432, 10.056], [-10.056, -4.235, 10.058], [-2.004, -4.233, 10.06], [-8.025, -1.43, 11.933], [-8.031, -7.074, 12.044], [-6.025, 2.864, 12.055], [-3.992, -1.464, 12.039], [-8.03, 4.255, 12.06], [-6.027, -2.844, 11.962], [-6.02, -8.456, 12.052], [-10.051, -2.786, 12.053], [-4.036, -7.029, 12.1], [-1.972, -2.868, 12.117], [-3.966, 0.011, 13.996], [-6.001, 1.397, 14.017], [-7.886, -0.16, 14.009], [-8.008, -5.67, 14.057], [-8.037, 5.751, 14.01], [-10.005, -4.235, 14.044], [-2.009, 1.476, 14.056], [-6.094, -4.132, 14.024], [-4.052, -5.59, 14.136], [-1.913, -4.382, 14.117], [-6.976, -2.16, 15.698], [-8.131, 4.469, 16.327], [-7.937, -7.027, 16.417], [-9.742, -3.03, 16.416], [-4.27, -1.273, 16.308], [-4.011, -6.946, 16.441], [-2.127, -3.192, 16.519], [-6.096, 2.426, 16.487], [-5.886, -9.152, 16.704], [-6.631, -3.678, 18.274], [-9.207, -5.158, 18.443], [-3.821, -3.184, 19.251], [-8.158, 1.585, 18.609], [-4.211, 0.752, 18.411], [-3.809, -6.192, 19.231], [-3.962, -9.261, 19.439], [-7.647, -1.19, 19.395], [-7.914, 4.711, 19.187], [-7.562, -7.77, 19.516], [-6.009, 3.597, 21.211], [-5.807, 0.468, 21.183], [-1.888, 2.078, 21.66], [-5.864, -2.752, 21.493], [-2.544, -0.755, 20.592], [-9.968, -4.513, 21.506], [-5.995, -5.818, 21.201], [-1.76, -3.991, 21.441], [-9.795, -1.399, 21.307], [-4.038, -7.529, 23.284], [-8.144, 6.086, 23.578], [-7.988, -3.31, 23.499], [-7.974, 3.035, 23.368], [-8.037, -6.49, 23.417], [-3.991, -4.461, 23.478], [-7.947, -0.147, 23.638], [-3.978, 1.747, 23.692], [-3.888, -1.274, 23.327], [-6.169, 2.237, 25.69], [-5.778, -0.832, 25.636], [-2.001, 1.24, 25.982], [-5.907, -3.868, 25.829], [-2.006, -2.044, 25.584], [-6.017, 5.456, 25.578], [-5.96, -7.085, 25.575], [-10.007, 0.557, 25.716], [-10.233, -2.822, 25.457], [-3.75, -9.631, 28.021], [-7.929, 4.332, 27.626], [-7.855, -5.49, 27.473], [-8.104, 1.273, 27.99], [-3.995, 2.834, 27.863], [-3.805, -6.48, 27.627], [-8.111, -1.758, 27.326], [-3.696, -0.58, 27.791], [-4.489, -3.593, 28.686]]}}], "notes_on_the_results": {"notes": ["the search could add or remove atoms at the chemical potentials given, as if from a reservoir, and the interface energy includes what that gained; had the two crystals been their only source, with pure elements left over or the alloy's proportions shifted, the same cells would give 0.62 J/m², or less if those elements reacted in turn", "in cell 1 the thin contact has sheared, changed its structure or lost its order, as most atoms in its middle have left its crystal's sites, and the interface energy includes what that gained"]}, "run_times": ["structure search with the learned potential PET-MAD, 5 runs (126 to 224 atoms): 501 to 805 s each on 16 vCPUs (AMD EPYC).", "r²SCAN relaxation in our DFT code, 3 runs (176 to 224 atoms): 251 to 772 s each on 60 vCPUs (AMD EPYC).", "r²SCAN single point in our DFT code (211 atoms): 914 s on 60 vCPUs (Intel Xeon).", "r²SCAN relaxation in our DFT code (166 atoms): 349 s on 16 vCPUs (Intel Xeon).", "r²SCAN single point in our DFT code, 3 runs (166 to 224 atoms): 185 to 458 s each on 60 vCPUs (AMD EPYC, Intel Xeon)."]}